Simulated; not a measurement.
{"formula": "Sr2GeO4", "space_group": "Pna2_1", "property": "vacancy", "of": {"defect": "Ge vacancy", "charge": 0}, "method": {"name": "r²SCAN supercell, relaxed in a fixed cell", "program": "dft", "known_error": "In 25 pure metals the vacancy's energy was 0.3 eV from the measured one on average and up to 1.1 eV off, and five vacancies other than O's in compounds with a gap were 0.2 to 1.1 eV too low; no alloy or metallic compound was checked, and of magnetic compounds only two oxides, whose O vacancies were 0.3 and 0.9 eV too high."}, "notes": ["Only the neutral defect was calculated, though in a crystal with a gap a charged one may cost less.", "An element's sites are numbered in the order in which the structure lists them.", "The remaining notes are on the crystal's structure and ground state.", "The gap in r²SCAN is typically 20 to 30% too narrow, by our tests."], "structure": {"cell": {"a": 14.306, "b": 5.877, "c": 9.936}, "sites": [["Sr", "4a", 0.0442, 0.2237, 0], ["Sr", "4a", 0.1209, 0.203, 0.3672], ["Sr", "4a", 0.1286, 0.728, 0.7721], ["Sr", "4a", 0.2035, 0.7088, 0.142], ["Ge", "4a", 0.0207, 0.2723, 0.6536], ["Ge", "4a", 0.2355, 0.7188, 0.486], ["O", "4a", 0.005, 0.0458, 0.7651], ["O", "4a", 0.0301, 0.4782, 0.2221], ["O", "4a", 0.0433, 0.7865, 0.0051], ["O", "4a", 0.1232, 0.82, 0.5186], ["O", "4a", 0.1364, 0.3313, 0.6134], ["O", "4a", 0.2025, 0.1444, 0.135], ["O", "4a", 0.2038, 0.4652, 0.9305], ["O", "4a", 0.2478, 0.5074, 0.3624]], "relaxed_in": "r²SCAN", "starting_structure": "a calculated one from the Materials Project"}, "values": {"formation_energy_with_its_atom_put_in_its_element_eV": null, "element_as": null, "change_of_net_moment_muB": null}, "ground_state": {"method": "r²SCAN", "program": "dft", "energy_above_hull_meV_per_atom": 0, "magnetic_order": "none"}, "notes_on_the_results": {"notes": ["Its energy isn't settled. Of the 72 atoms over 5.3 Å away, it moves 1 by more than the 0.5 Å that is allowed. The largest such move is O's 0.72 Å, so the supercell may be too small for it, or the crystal unstable. In a supercell of 112 atoms that repeats every 11.5 Å, the calculation gave 8.69 eV for the vacancy on Ge2, against Ge (space group Fd-3m). A lone vacancy's energy in this crystal may be very different, so nothing here counts as a value. A learned potential (PET-OMat) gave DFT its first guess. 20 further starting structures for DFT had a new bond or two between the vacancy's anions, or one anion moved into the empty site. One of the second kind gave the lowest form."]}, "run_times": {"this_property": ["The learned potential PET-OMat, relaxations of a supercell with a vacancy (111 atoms, 2 defect positions): 3.3 min on 16 vCPUs (AMD EPYC).", "r²SCAN relaxation in a fixed cell, 25 runs (4 k-points): from 51 s (111 atoms, 9 steps) to 2.4 min (111 atoms, 23 steps) on 16 vCPUs, summing to 38 min.", "r²SCAN single point, 53 runs: from 23 s (56 atoms, 32 k-points) to 81 s (111 atoms, 16 k-points) on 16 vCPUs (AMD EPYC), summing to 43 min.", "r²SCAN single point (56 atoms, 8 k-points): 24 s on 4 vCPUs (AMD EPYC).", "Together these used 22 vCPU-hours.", "Its runs, timed or not, include those on the perfect crystal, but not any shared ones behind its element's energy."]}}